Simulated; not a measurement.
{"formula": "BeSnP2", "space_group": "I-42d", "property": "point defect", "of": {"defect": "Be vacancy"}, "method": {"name": "HSE06 supercell at one k-point, with the atoms held where r²SCAN left them after a search in PBEsol, and corrected for its size", "program": "VASP 6.6.1, with our DFT code for the band gap and the permittivities, and pydefect 0.10.1 for the correction", "known_error": "This sort of defect wasn't checked systematically, but donors' levels deeper than 0.1 eV were 0.3 eV from measured ones on average, and anion vacancies' 0.5 eV."}, "notes": ["Charges from +4 to −2 were calculated, in a supercell of 48 atoms whose images lie 10.1 Å apart. There, at one mean-value k-point, away from Γ, VASP relaxed 33 defect structures with PBEsol, and then, with r²SCAN, the best at each charge that the defect held. A relaxation stops, often at its first step in the second functional, once it is predicted to gain under 4 meV more in the first or 8 meV in the second, and that gain is counted. One that runs out of steps may have up to 50 meV left. The size correction (after Kumagai and Oba) uses a static permittivity of 11.7 to 11.8 by axis.", "At a charge of 0 or above, the vacancy's holes can bond the anions around it in many ways. So further starting structures brought those anions together, or moved one towards the empty site. The most promising new structures, if any, were also relaxed in r²SCAN, and count where it finds them clearly lower. A still lower one isn't ruled out.", "The remaining notes are on the crystal's structure and ground state.", "The gap in r²SCAN is typically 20 to 30% too narrow, by our tests."], "caution": "Some of these results are doubtful; see the notes after them.", "structure": {"cell": {"a": 5.408, "c": 10.874}, "sites": [["Be", "4a", 0, 0, 0], ["Sn", "4b", 0, 0, 0.5], ["P", "8d", 0.1986, 0.25, 0.125]], "relaxed_in": "r²SCAN", "starting_structure": "a calculated one from the Materials Project"}, "values": {"host_band_gap_eV": 1.64, "stable_charges": [2, 1, 0, -2], "further_charges_may_be_stable": true, "transition_levels": [{"charges": "+2/+1", "above_valence_band_eV": 0.41, "below_conduction_band_eV": 1.23}, {"charges": "+1/0", "above_valence_band_eV": 0.71, "below_conduction_band_eV": 0.93}, {"charges": "0/-2", "above_valence_band_eV": 0.9, "below_conduction_band_eV": 0.75}]}, "ground_state": {"method": "r²SCAN", "program": "our DFT code", "energy_above_hull_meV_per_atom": 5, "magnetic_order": "none"}, "notes_on_the_results": {"notes": ["VASP then ran HSE06 on five of the defect's structures and on the perfect cell, with the atoms held. Those are the states that were stable in r²SCAN or might become so, and the hybrid hasn't tested any other charge. The valence-band top is the perfect cell's highest level, moved by r²SCAN's step from its k-point to the true top, and the gap of 1.6 eV is HSE06's by our DFT code. These values leave out spin–orbit coupling, which narrows the ground state's gap by 0.03 eV.", "As the Fermi level rises through the gap, the defect's charge goes from +2 to +1, then 0, then −2. (+2/+1) lies 0.41 eV above the valence-band top and 1.23 eV below the conduction-band bottom. (+1/0) lies 0.71 eV above the valence-band top and 0.93 eV below the conduction-band bottom. (0/−2) lies 0.90 eV above the valence-band top and 0.75 eV below the conduction-band bottom. It takes more than one electron at once, but there the charge −1 lies 0.10 eV higher, so near that a negative U isn't shown.", "Counting from the valence-band top, the study from r²SCAN's energies, in the same gap, has (+2/+1) at 0.32 eV; (+1/0) at 0.68 eV; (0/−2) at 0.89 eV.", "At a charge of −2, its 4 nearest P (at first 2.20 Å away) move about 0.05 Å inwards. At a charge of 0, one P atom nearby moves 2.0 Å, into the empty site, and then has 3 P at 2.25 to 2.33 Å. At a charge of +1, with one unpaired electron and 50% of the atoms' spin on two Sn, one P atom nearby moves 2.1 Å, into the empty site, and then has 3 P at 2.25 to 2.27 Å. At a charge of +2, one P atom nearby moves 2.2 Å, into the empty site, and then has 3 P at 2.24 Å.", "At a charge of 0, +1 and +2 it has in effect become P on Be's site beside a vacancy of P. No barrier to that change was calculated, so a plain vacancy may persist, with other levels. Only the nearest neighbours are listed, so longer bonds may be left out."]}, "run_times": {"this_property": ["Our DFT code, r²SCAN single point (8 atoms, 75 k-points): 6 s on 4 vCPUs (Intel Xeon Platinum 8488C).", "Our DFT code, HSE06 single point with band energies (8 atoms, 5×5×5 k-mesh, bands at 3 k-points): 62 s on 16 vCPUs (AMD EPYC).", "Our DFT code, r²SCAN single point with band energies (8 atoms, 147 k-points, bands at 4 k-points): 7 s on 4 vCPUs (AMD EPYC).", "Our DFT code, r²SCAN DFPT Γ-point phonons, permittivity and Born charges with their ground state (8 atoms, 147 k-points, 8×8×8 k-mesh for the density and further k-points of its own for the field's response): 29 s on 16 vCPUs (AMD EPYC).", "pydefect, finite-size charge corrections, 37 runs: 1 to 3 s each on 4 vCPUs, summing to 82 s.", "Its runs, timed or not, include those on the perfect crystal, and the semilocal search for the defect's structures."]}}